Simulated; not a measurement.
{"formula": "C11H12O4", "space_group": "Cc", "property": "refractive index and optical absorption", "method": {"name": "r²SCAN+rVV10 by independent particles, moved to HSE06's gap, without excitons, local fields, phonons or spin–orbit coupling", "program": "dft", "known_error": "In our tests on three crystals of molecules or rare-gas atoms the refractive index was 6 to 9% too high, partly because their relaxed cells are denser than the measured ones."}, "notes": ["Local fields, which are strong in a molecule or a molecular ion, would lower the index most along its bonds, and can halve the birefringence, though they hardly changed a carbonate's.", "The onsets rest on HSE06's gap, which is too narrow in such crystals, and leave out excitons, which lower a real edge and so take back much of that error, or reverse it. In our two tests, that gap lay 0.3 and 0.4 eV above the measured edge of absorption.", "Coordinates of k are in the reciprocal axes of the conventional cell.", "The remaining notes are on the crystal's structure and ground state.", "In a crystal of molecules, the gap in r²SCAN+rVV10 was typically 35 to 45% narrower than by G₀W₀ in our tests."], "structure": {"cell": {"a": 5.337, "b": 18.243, "c": 9.433, "beta": 102.95}, "sites": [["C", "4a", 0, 0.0299, 0], ["C", "4a", 0.0053, 0.1039, 0.5825], ["C", "4a", 0.0212, 0.0491, 0.4602], ["C", "4a", 0.1006, 0.1462, 0.112], ["C", "4a", 0.1711, 0.0738, 0.0956], ["C", "4a", 0.194, 0.3707, 0.4372], ["C", "4a", 0.2186, 0.3814, 0.0576], ["C", "4a", 0.2668, 0.4382, 0.8466], ["C", "4a", 0.2671, 0.4434, 0.4239], ["C", "4a", 0.3652, 0.3259, 0.5339], ["C", "4a", 0.3782, 0.2227, 0.8744], ["H", "4a", 0.001, 0.2373, 0.3372], ["H", "4a", 0.0887, 0.082, 0.6904], ["H", "4a", 0.1078, 0.1543, 0.5688], ["H", "4a", 0.1181, 0.4244, 0.104], ["H", "4a", 0.1892, 0.0588, 0.4147], ["H", "4a", 0.1697, 0.3281, 0.0956], ["H", "4a", 0.1834, 0.2259, 0.808], ["H", "4a", 0.2823, 0.4227, 0.7374], ["H", "4a", 0.3527, 0.0521, 0.1549], ["H", "4a", 0.3189, 0.2691, 0.5491], ["H", "4a", 0.3951, 0.166, 0.2684], ["H", "4a", 0.3744, 0.2324, 0.9881], ["O", "4a", 0.1214, 0.4939, 0.3337], ["O", "4a", 0.1327, 0.3823, 0.9], ["O", "4a", 0.2593, 0.1935, 0.2028], ["O", "4a", 0.4639, 0.1499, 0.8554]], "relaxed_in": "r²SCAN+rVV10", "starting_structure": "a measured one from the Crystallography Open Database"}, "values": {"refractive_index_at_long_wavelengths": 1.72, "electronic_permittivity": 2.97, "refractive_index_at_589_nm": 1.76, "refractive_index_at_589_nm_by_polarisation": {"at 28° from c": 1.57, "along b": 1.82, "at 41° from a": 1.87}, "birefringence_at_long_wavelengths": 0.26, "birefringence_at_589_nm": 0.295, "abbe_number": 27, "onset_of_direct_absorption_at_1_per_μm_eV": 4.6, "onset_above_band_gap_eV": 0.0, "onset_of_direct_absorption_at_10_per_μm_eV": 4.65, "direct_absorption_at_589_nm_per_μm": 0, "efficiency_of_an_ideal_solar_cell_0.5_μm_thick_by_direct_absorption_percent": 0.0}, "ground_state": {"method": "r²SCAN+rVV10", "program": "dft", "energy_above_hull_meV_per_atom": 227, "magnetic_order": "none"}, "notes_on_the_results": {"notes": ["Every transition is moved up by 0.87 eV, which makes the least direct gap 4.60 eV, as in HSE06. That is also its band gap.", "The transition across r²SCAN+rVV10's least direct gap, at the zone-boundary point k = (0, 1, 0), is weak: its Kane energy 2|p|²/m is 0.79 eV, as a mean over polarisations. The first transition at that point whose mean Kane energy is 1 eV or more lies 0.68 eV higher. But absorption is strong just above that gap, so the transition across the least direct gap doesn't describe the edge.", "Some polarisation reaches 1 per μm at 4.60 eV, and at 4.73 eV all of them do, a spread of 0.13 eV. The first polarisation lies at 37° from a and the last at 19° from c, 85° apart.", "Up to 12 eV, the mean ε₂, smoothed by 0.1 eV, has 6 peaks, of which the lowest in energy and the most prominent are 3.5 at 4.8 eV, 4.0 at 5.5 eV, 3.0 at 5.8 eV and 3.9 at 6.4 eV.", "The remaining notes are on the crystal's structure and ground state.", "Its volume ends 5% smaller than in the measured structure from which it began. The calculation leaves out thermal and zero-point expansion."]}, "run_times": {"this_property": ["HSE06 single point with band energies (54 atoms, 15 k-points, bands at 6 k-points): 46 s on 16 vCPUs (AMD EPYC).", "r²SCAN+rVV10 single point with independent-particle optics (54 atoms, 45 k-points, 198 bands, k·p interpolation between the k-points): 47 s on 16 vCPUs (AMD EPYC).", "r²SCAN+rVV10 single point with independent-particle optics (54 atoms, 45 k-points, 1 k-point for the optics, 77 empty bands): 36 s on 16 vCPUs (AMD EPYC).", "Together these used 34 vCPU-minutes."]}}